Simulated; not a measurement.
{"formula": "BeZnSn2As4", "space_group": "I-42m", "property": "band gap", "method": {"name": "HSE06, without phonons or spin–orbit coupling, but for the values that name the coupling", "program": "dft"}, "notes": ["The change that spin–orbit coupling makes to the gap is from HSE06 made self-consistent with it.", "In our tests on 16 gaps under 4 eV, HSE06 with the coupling was 0.2 eV narrower than measured on average, and it can be 1 eV narrower in an ionic crystal.", "Coordinates of k are in the reciprocal axes of the conventional cell."], "values": {"band_gap_eV": 0.8, "gap_type": "indirect", "valence_top_at": "Γ", "conduction_bottom_at": "zone-boundary point k = (0.5, 0.5, 0)", "least_direct_gap_eV": 0.93, "least_direct_gap_at": "Γ", "band_gap_with_spin_orbit_eV": 0.68, "least_direct_gap_with_spin_orbit_eV": 0.81}, "structure": {"cell": {"a": 5.781, "c": 11.359}, "sites": [["Be", "2a", 0, 0, 0], ["Zn", "2b", 0, 0, 0.5], ["Sn", "4d", 0, 0.5, 0.25], ["As", "8i", 0.2364, 0.2364, 0.1066]], "relaxed_in": "r²SCAN", "starting_structure": "a calculated one from the Alexandria database"}, "ground_state": {"method": "r²SCAN", "program": "dft", "energy_above_hull_meV_per_atom": 4, "band_gap_eV": 0.47, "band_gap_with_spin_orbit_eV": 0.37, "magnetic_order": "none"}, "notes_on_the_results": {"on_the_method": {"known_error": "In our tests on 27 semiconductors to which it gave under 1 eV, HSE06 missed the measured gap by 0.2 eV on average."}}, "run_times": {"this_property": ["HSE06 single point with band energies (8 atoms, 75 k-points, bands at 2 k-points): 48 s on 16 vCPUs (AMD EPYC).", "HSE06 single point (8 atoms, 16 k-points): 13 s on 16 vCPUs (AMD EPYC).", "HSE06+SOC single point (8 atoms, 16 k-points): 40 s on 16 vCPUs (AMD EPYC).", "Together these used 27 vCPU-minutes."]}}